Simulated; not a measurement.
{"formula": "MgNi3C", "space_group": "Pm-3m", "property": "vacancy", "of": {"defect": "C vacancy", "charge": 0}, "method": {"name": "r²SCAN supercell, relaxed in a fixed cell", "program": "dft", "known_error": "In 25 pure metals the vacancy's energy was 0.3 eV from the measured one on average and up to 1.1 eV off; no alloy or metallic compound was checked, and of magnetic compounds only two oxides, whose O vacancies were 0.3 and 0.9 eV too high."}, "notes": ["It is in a ferromagnetic supercell of 60 atoms that repeats every 9.3 Å."], "caution": "The crystal's structure or ground state is in some doubt; see the notes after the results.", "structure": {"cell": {"a": 3.784}, "sites": [["Mg", "1a", 0, 0, 0], ["Ni", "3c", 0, 0.5, 0.5], ["C", "1b", 0.5, 0.5, 0.5]], "relaxed_in": "r²SCAN", "starting_structure": "a calculated one from the Materials Project"}, "values": {"formation_energy_with_its_atom_put_in_its_element_eV": -0.27, "the_same_with_no_atom_moved_eV": 0.02, "element_as": "graphite (space group P6_3/mmc)", "change_of_net_moment_muB": 1.6}, "ground_state": {"method": "r²SCAN", "program": "dft", "energy_above_hull_meV_per_atom": 53, "magnetic_order": "ferromagnetic", "kind_of_order_is_decided_in_this_method": false}, "notes_on_the_results": {"notes": ["Since its energy is below zero, the perfect crystal would give up some C to the element.", "Relaxing moves the nearest atoms: 6 Ni by 0.08 Å inwards.", "A learned potential (PET-OMat) gave DFT its first guess, and found no other low minimum by pushing the atoms around this vacancy.", "The remaining notes are on the crystal's structure and ground state.", "The magnetic order is undecided, since the lowest states are too close to rank with confidence. DFT often gives a metal weak moments that the real one lacks, so this one's may not be real."]}, "run_times": {"this_property": ["The learned potential PET-OMat, relaxations of a supercell with a vacancy (59 atoms, 1 defect position): 43 s on 16 vCPUs (Intel Xeon).", "r²SCAN relaxation in a fixed cell, 2 runs (3×3×3 k-mesh, spin-polarised): 66 s (59 atoms, 4 steps) and 67 s (60 atoms, 5 steps) on 16 vCPUs (AMD EPYC).", "r²SCAN single point, 3 runs (spin-polarised): from 43 s (5 atoms, 2,880 k-points) to 5.4 min (59 atoms, 240 k-points) on 16 vCPUs (AMD EPYC), summing to 6.9 min.", "r²SCAN single point (5 atoms, 324 k-points, spin-polarised): 12 s on 4 vCPUs (AMD EPYC).", "Together these used 2.6 vCPU-hours.", "Its runs, timed or not, include those on the perfect crystal, but not any shared ones behind its element's energy."]}}